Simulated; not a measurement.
{"property": "core-level binding energies and their shifts (XPS)", "surface": "bare CoSi₂(111), ending in a Si–Co–Si trilayer", "species": "pyrrole (pyrrole), adsorbed whole. 1 of its C is bonded to 1 Si of the surface.", "structure_from": "r²SCAN+rVV10 in our DFT code relaxed it, after a search with a learned potential. It's the lowest structure found in which the adsorbate stays whole, and its reactions, which may lead lower, weren't searched for. In that functional it lies at -0.93 eV from the clean slab and the free adsorbate.", "series": ["Core levels after adsorption of aromatic rings on bare CoSi₂(111), ending in a Si–Co–Si trilayer, changing the ring", "Core levels after adsorption of pyrrole on bare silicides and aluminides, changing the compound"], "slab": "The slab was cut from the bulk crystal, with 3 Si–Co–Si trilayers. The lowest is held at the bulk's places. Here its cell has 54 Si, 27 Co, 4 C, N and 5 H in all, on 1.10 nm², which makes 0.91 of the added species per nm².", "definition": "A binding energy is the energy that takes one electron out of that atom's core shell, with the other electrons relaxed and the nuclei held, as in the main line of an X-ray photoelectron spectrum (XPS). It counts from the Fermi level. For a shift from a gas, the clean face's work function is added. A shift is this line less the other, so that a positive one is a higher binding energy. Its initial-state part is the change in the depth of the shell's Kohn–Sham level without a hole, and its final-state part is the rest, which is negative where the hole is better screened. Satellites, multiplets and vibrations are left out.", "method": "Plane-wave PAW DFT in VASP 6.6.1, in r²SCAN, RPBE and PBEsol, all on that one structure, with a cutoff of 450 eV, real-space projectors, Gaussian smearing of 0.15 eV, a shifted 3×3 mesh, and the Coulomb kernel cut off across the vacuum. The PAW files are Si_GW, Co, C, N_GW and H. Each energy is the difference of two self-consistent total energies, with and without the hole (ΔSCF). The hole is spherical and has no spin, and the rest of the core is frozen. The runs have no spin. The electron goes to the Fermi level. Our own classical correction, for a charge and its mirror image with the calculated dipole, takes out the repulsion of the hole's periodic images. Charges are Bader's, from critic2, and count the hole's own. They're only a rough guide to a shift, since a hole makes its atom's basin swell, and the border between two atoms of one element moves easily. So a species' gain of Bader electrons overstates what the hole draws from the slab, most of all where its atom is bonded to the surface. A bond here is a distance within about 0.4 Å of the sum of two covalent radii.", "scale": "The calculation gives only differences, so each functional is made to match one measured line of each element, which no shift depends on: C 1s at 290.84 eV in CH4 gas (as given by Wang and Chong, 2025); N 1s at 405.52 eV in NH3 gas (as given by Jana and Herbert, 2023); Si 2p3/2 at 107.1 eV in SiH4 gas (our estimate from the 107.3 eV that Ozaki et al., 2016 give for Si 2p, which we take for the doublet's centre); Co 2p3/2 at 778.06 eV from the Fermi level in CoTe₂ (as given by Shelke et al., 2025).", "known_errors": "Our lab check was on faces of metals, clean and with atoms or small molecules. r²SCAN missed 19 measured shifts of the substrate's own top atoms by 0.07 eV on average, or 20% of their mean size (RPBE by 0.06 eV and PBEsol by 0.06 eV), and by 0.1 at most, and had the right sign in 15 of the 15 of 0.2 eV or more. It missed 34 binding energies by 0.20 eV on average, or 0.05% (RPBE by 0.26 eV and PBEsol by 0.27 eV), and by 0.7 at most. In a change of those from one species or surface to another it missed by 0.29 eV, or 23% of the changes' mean size. That met our own marks. It had no case like this one, with such a species on this sort of substrate, so these values' errors may be larger. The scale of Co is set in a metallic crystal, and carries over to other materials less well. On such scales r²SCAN's binding energies of gases were off from measurements by -0.1 to +0.1 eV for Sn, -1.2 to -0.3 eV for Ti, -1.1 to -0.3 eV for Cr, +0.3 to +0.4 eV for Fe and +0.2 to +0.9 eV for Co (at most 0.3%), and no other element was tested. A distance between such a line and another element's has that error too, and shifts between like compounds should be surer. On the molecules by which we chose the PAW files, r²SCAN's shifts differed on average from those of all-electron PySCF, whose whole core relaxes, by 0.05 eV for C (1%; 10 molecules; 0.03 eV in the final-state part alone), 0.04 eV for N (1%; 8 molecules; 0.02 eV in the final-state part alone), 0.18 eV for Si (7%; 6 molecules; 0.11 eV in the final-state part alone) and 0.04 eV for Co (5%; 2 molecules; 0.17 eV in the final-state part alone). In tests on Al, Cu or Ru, a line moved by 0.02 eV on average and 0.07 at most with the holes twice as far apart, at the same coverage (6 holes, in PBEsol); by 0.01 eV on average and 0.02 at most with a finer k-mesh (6 holes, in PBEsol); by 0.04 eV on average and 0.14 at most with a cutoff of 600 eV and exact projectors (6 holes, in r²SCAN). At the top of a tall species the holes' distance moved one by 0.11 eV. No thicker slab of a metal was tested. No shift of a surface species from a free molecule was checked against measurements, and such a one also has the error of the face's vacuum level. The lines are for this coverage, and include the field of the species in the other cells. In three PBEsol tests outside metals, a quarter of the coverage moved a line by 0.14 to 0.37 eV, or 14 to 27% of the species' change to the vacuum level. A line also depends on its structure: bonds 0.02 Å shorter moved one molecule's Hf 4f by 0.22 eV.", "substrate": {"about": "Its own lines are of a hole in a supercell of 81 atoms of the bulk crystal, at the slab's calculated lattice. The scales' crystals have lattices of their own, so even a pure metal's line can differ a little from the one that sets its scale.", "binding_energy_eV": {"Co 2p3/2": {"r²SCAN": 778.54, "RPBE": 778.61, "PBEsol": 778.59}, "Si 2p3/2": {"r²SCAN": 99.39, "RPBE": 99.5, "PBEsol": 99.58}}, "clean_face's_work_function_eV": {"r²SCAN": 5.29, "RPBE": 5.06, "PBEsol": 5.2}, "work_function_with_the_species_in_r²SCAN_eV": 4.16}, "lines": [{"line": "C 1s", "atom": "C1", "which_is": "C in pyrrole, bonded to H, N and C, and to Si of the surface", "atoms_like_it_with_itself": 1, "bond_lengths_ang": {"H": [1.09], "N": [1.41], "C": [1.43], "surface Si": [2.14]}, "height_over_the_clean_face's_outermost_heavy_atom_ang": 2.1, "binding_energy_eV": {"r²SCAN": 285.42, "RPBE": 285.39, "PBEsol": 285.48}, "shifts": [{"from": "free pyrrole's C bonded to H, N and C", "eV": {"r²SCAN": -0.05, "RPBE": -0.22, "PBEsol": -0.16}, "initial-state_part_in_r²SCAN_eV": 2.48, "final-state_part_in_r²SCAN_eV": -2.53}], "in_r²SCAN": {"bader_charge_without_and_with_the_hole_e": [-0.02, -0.92], "species'_gain_of_bader_electrons_with_the_hole": 0.63, "correction_for_the_hole's_images_already_included_eV": -0.01}}, {"line": "N 1s", "atom": "N2", "which_is": "N in pyrrole, bonded to H and 2 C", "atoms_like_it_with_itself": 1, "bond_lengths_ang": {"H": [1.02], "C": [1.33, 1.41]}, "height_over_the_clean_face's_outermost_heavy_atom_ang": 2.5, "binding_energy_eV": {"r²SCAN": 399.89, "RPBE": 399.85, "PBEsol": 399.93}, "shifts": [{"from": "free pyrrole's N bonded to H and 2 C", "eV": {"r²SCAN": -0.99, "RPBE": -1.18, "PBEsol": -1.11}, "initial-state_part_in_r²SCAN_eV": 2.07, "final-state_part_in_r²SCAN_eV": -3.06}], "in_r²SCAN": {"bader_charge_without_and_with_the_hole_e": [-1.33, -1.28], "species'_gain_of_bader_electrons_with_the_hole": 0.75, "correction_for_the_hole's_images_already_included_eV": -0.01}}, {"line": "C 1s", "atom": "C3", "which_is": "C in pyrrole, bonded to H, N and C", "atoms_like_it_with_itself": 1, "bond_lengths_ang": {"H": [1.08], "N": [1.33], "C": [1.4]}, "height_over_the_clean_face's_outermost_heavy_atom_ang": 3.0, "binding_energy_eV": {"r²SCAN": 285.09, "RPBE": 285.02, "PBEsol": 285.13}, "shifts": [{"from": "free pyrrole's C bonded to H, N and C", "eV": {"r²SCAN": -0.37, "RPBE": -0.59, "PBEsol": -0.51}, "initial-state_part_in_r²SCAN_eV": 2.79, "final-state_part_in_r²SCAN_eV": -3.16}], "in_r²SCAN": {"bader_charge_without_and_with_the_hole_e": [0.44, -0.74], "species'_gain_of_bader_electrons_with_the_hole": 0.8, "correction_for_the_hole's_images_already_included_eV": -0.01}}, {"line": "C 1s", "atom": "C4", "which_is": "C in pyrrole, bonded to H and 2 C", "atoms_like_it_with_itself": 2, "bond_lengths_ang": {"H": [1.08], "C": [1.38, 1.4]}, "height_over_the_clean_face's_outermost_heavy_atom_ang": 3.2, "binding_energy_eV": {"r²SCAN": 284.45, "RPBE": 284.42, "PBEsol": 284.5}, "shifts": [{"from": "free pyrrole's C bonded to H and 2 C", "eV": {"r²SCAN": -0.14, "RPBE": -0.34, "PBEsol": -0.28}, "initial-state_part_in_r²SCAN_eV": 2.36, "final-state_part_in_r²SCAN_eV": -2.5}], "in_r²SCAN": {"bader_charge_without_and_with_the_hole_e": [0.08, -1.24], "species'_gain_of_bader_electrons_with_the_hole": 0.63, "range_of_the_like_atoms'_initial-state_shifts_from_this_one_eV": [0.0, 0.3], "correction_for_the_hole's_images_already_included_eV": -0.04}}, {"line": "Si 2p3/2", "atom": "Si5", "which_is": "surface Si bonded to 3 Co and 3 Si, and to C of the species", "atoms_like_it_with_itself": 1, "bond_lengths_ang": {"Co": [2.27, 2.28, 2.3], "Si": [2.57, 2.57, 2.6], "species C": [2.14]}, "height_over_the_clean_face's_outermost_heavy_atom_ang": -0.1, "binding_energy_eV": {"r²SCAN": 99.19, "RPBE": 99.29, "PBEsol": 99.4}, "shifts": [{"from": "the substrate's own line", "eV": {"r²SCAN": -0.2, "RPBE": -0.2, "PBEsol": -0.17}, "initial-state_part_in_r²SCAN_eV": -0.05, "final-state_part_in_r²SCAN_eV": -0.15}], "in_r²SCAN": {"bader_charge_without_and_with_the_hole_e": [0.75, -0.19], "correction_for_the_hole's_images_already_included_eV": 0.0}}], "agreement_of_the_functionals": {"shifts_whose_sign_they_agree_on": 4, "shifts_whose_sign_they_disagree_on": 0, "other_shifts_within_0.1_eV_of_zero_in_one_or_more": 1, "their_mean_span": "0.16 eV, or 46% of the shifts' mean size"}, "clean_face's_top_atoms'_binding_energies_in_r²SCAN_eV": ["Si bonded to 3 Co and 3 Si, 0.0 Å deep: 98.54", "Si bonded to 4 Co and 3 Si, 1.4 Å deep: 99.23", "Si bonded to 4 Co, 2.9 Å deep: 99.33"], "structure": {"about": "In Å, with z along the outward normal. The atoms with lines are numbered, and the rest of the species and the slab's nearest atoms follow.", "cell_ang": [[11.259, 0.0, 0.0], [-5.629, 9.75, 0.0], [0.0, 0.0, 22.0]], "atoms": ["C1 0.00 0.00 0.00", "N2 1.13 -0.75 0.39", "C3 0.75 -1.89 0.96", "C4 -0.65 -1.88 1.11", "Si5 -0.09 -0.19 -2.13", "C -1.11 -0.71 0.57", "H -1.23 -2.68 1.54", "H -2.13 -0.37 0.50", "H 0.09 1.08 0.02", "H 2.06 -0.56 0.03", "H 1.47 -2.66 1.21", "Co -0.07 -2.36 -2.80", "Co -1.96 0.91 -2.83", "Co 1.82 0.90 -2.80", "Si -1.96 -1.28 -3.50", "Si -0.07 1.99 -3.49", "Si 1.82 -1.28 -3.51", "Si 3.69 -0.18 -2.10", "Si -3.83 -0.18 -2.11", "Si 1.81 3.06 -2.08", "Si 1.78 -3.44 -2.09", "Si -1.96 3.06 -2.09"]}, "run_times": ["the ground state of a slab in VASP, in PBEsol and then RPBE and then r²SCAN (91 atoms): 1,771 s on 16 vCPUs (AMD EPYC).", "a core hole of a slab in VASP, in PBEsol and then RPBE and then r²SCAN, 5 runs (91 atoms): 1,317 to 2,184 s each on 16 vCPUs (AMD EPYC, Intel Xeon)."]}